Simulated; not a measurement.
{"formula": "ZnMn5S8", "space_group": "F-43m", "property": "band gap", "method": {"name": "HSE06, without phonons or spin–orbit coupling", "program": "dft", "known_error": "In our tests HSE06 and r²SCAN disagreed on which magnets are half-metals, as on Co₂MnSi and Co₂FeSi, and we have no test of one spin's gap against measurement."}, "notes": ["HSE06 exaggerates a metal's splitting of the spins, and can make a half-metal of one that really has no such gap, or no moments.", "The calculation keeps the crystal's symmetry, so it could miss a gap that needs orbitals or charges to order, or atoms to pair.", "The remaining notes are on the crystal's structure and ground state.", "Without a U, r²SCAN can turn an insulating sulfide or selenide with moments into a metal, as r²SCAN did GaV₄S₈ in our tests, though most such metals had no gap in HSE06 either.", "r²SCAN can give a metal moments that are too large, or that the real one lacks, and can choose the wrong order.", "r²SCAN's large moments on Mn made several metals' volumes over 5% too large in our tests."], "caution": "The crystal's structure or ground state is in some doubt; see the notes after the results.", "structure": {"cell": {"a": 10.131}, "sites": [["Zn", "4a", 0, 0, 0], ["Mn", "4c", 0.25, 0.25, 0.25], ["Mn", "16e", 0.6238, 0.6238, 0.6238], ["S", "16e", 0.3842, 0.3842, 0.3842], ["S", "16e", 0.8665, 0.8665, 0.8665]], "relaxed_in": "r²SCAN", "starting_structure": "a calculated one from the Alexandria database"}, "values": {"band_gap_eV": 0.0, "gap_of_one_spin_eV": 2.01}, "ground_state": {"method": "r²SCAN", "program": "dft", "energy_above_hull_meV_per_atom": 34, "band_gap_eV": 0.0, "magnetic_order": "ferrimagnetic"}, "notes_on_the_results": {"notes": ["It is a half-metal in HSE06: the minority spin has a gap of 2.01 eV, with the Fermi level about 0.6 eV above the gap's lower edge.", "In r²SCAN it is a half-metal too.", "The remaining notes are on the crystal's structure and ground state.", "The Mn ions lie on a symmetry axis and, by a rough count from the net moment, may have their d level partly filled, and no run started from a Jahn–Teller distortion that alternates from ion to ion. So r²SCAN could have missed a gap that needs such a distortion, or an order of the orbitals or charges."]}, "run_times": {"this_property": ["HSE06 single point with band energies, 2 runs (14 atoms, 4×4×4 k-mesh, bands at 3 k-points, spin-polarised): 48 to 65 s each on 16 vCPUs (AMD EPYC).", "PBEsol+U single point, 2 runs (14 atoms, 2×2×2 k-mesh, spin-polarised): 6 to 9 s each on 4 vCPUs (Intel Xeon).", "PBEsol+U search for the lowest filling of the orbitals (14 atoms, 2×2×2 k-mesh, spin-polarised, light settings): 11 s on 4 vCPUs (Intel Xeon).", "Together these used 32 vCPU-minutes."]}}